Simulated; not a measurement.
{"fragment": "Ta(NH2)(HI)I4", "formula": "TaH3NI5", "face": "ε-TaN(10-11)", "about": "Part of a network of reactions for the thermal atomic layer deposition of TaN on itself. The slab was cut from the crystal at rev-vdW-DF2's lattice (a = 5.210, c = 2.913 Å), and is 9.2 Å thick, with its lowest 58% of atoms held and N outermost. In rev-vdW-DF2 it had the lowest surface energy of 12 endings with the film's own formula, of 4 low-index faces that aren't polar, each in its smallest cell. In rev-vdW-DF2's tests of this slab with Cl, CO and an adatom, a finer k-mesh than the energies' moved an energy of adsorption by up to 0.02 eV (0.7%), a wider cell (where the site was the same) by 0.006 eV (0.3%), and more held layers by 0.03 eV (1.1%), where the percentages are of those energies' mean size. Vibrations are taken on a rigid slab, so by the reduced mass the stretch of a bond to one of its N, other than H's, can be a quarter or more too low. The film is taken to be this form of the crystal, though it may grow in another, or be amorphous.", "method": "Plane-wave PAW DFT. rev-vdW-DF2 made the structures and vibrations, from starts that learned potentials proposed, and r²SCAN+rVV10, optB88-vdW and RPBE are single points on those structures. optB88-vdW is close kin to rev-vdW-DF2, so their agreement shows little, and RPBE has no dispersion, so it binds large fragments too weakly. A star marks what is adsorbed. Each fragment is alone in its cell on a clean face, where a film that grows is crowded and rough. Energies are electronic, with no zero-point energy unless they say so. The slab is Ta48N48, with its lowest 56 atoms held, in a cell of 1.12 nm² by 27.5 Å, with a dipole correction. Its k-mesh is 2×2 shifted for structures and 3×3 shifted for energies, which are extrapolated from a Gaussian smearing of 0.2 eV. Each energy had a search for lower electronic states. rev-vdW-DF2's also tested for a magnet, and the other methods have spin only where it found one. Free molecules and solids were relaxed in rev-vdW-DF2 too, in cells and meshes of their own, and each method has one cutoff for them and the slab. Atoms count as bonded within 1.22 times the sum of their covalent radii plus 0.1 Å, and hollows of different stacking aren't told apart. Wavenumbers are with the slab held still, so by the reduced mass the stretch of a bond to one of its atoms is too low, by up to about half where that atom is much the lighter.", "search": "The learned potential PET-MAD relaxed 112 starts, which were made by docking it at random sites. It then tried 96 changes to the lowest. Another learned potential relaxed 144 more starts. DFT relaxed 6 of the proposed structures. Its state came from none of those searches' starts, but from a second search or a saddle's descent.", "known_errors": ["Against 9 binding energies of H, O and small molecules on Ru, Rh and Ir, derived from measurements, the mean absolute error was 0.33 eV (29% of the mean size) in rev-vdW-DF2, 0.49 (43%) in r²SCAN+rVV10, 0.33 (29%) in optB88-vdW and 0.29 (25%) in RPBE. In rev-vdW-DF2, all of them were too strong. RPBE's error is mostly that of NH₃ and two alkanes, which it binds too weakly or not at all. In rev-vdW-DF2, 7 differences between them of over 0.2 eV (0.61 on average) were 25% off, and 100% had the right sign. So rev-vdW-DF2 missed our pass mark (0.2 eV and 25%, with differences under 50% off and 85% right in sign). Trends between faces are barely tested. No measured case had a halogen, a precursor or a large ligand, or was on Mo or a compound.", "In all 26 whole reactions that were checked against tabulated enthalpies (of metal halides, carbonyls and RuO₄), all four methods put the way from the gaseous precursor to the film too far uphill, by a mean 1.6 to 1.9 eV a molecule (47% to 57% of the mean size). Their spread doesn't show this error, and how it's shared among the steps is unknown.", "A random 75 early fragments were searched again, about three times as hard and from another seed. In rev-vdW-DF2 that found a state over 0.1 eV lower (3% of a mean formation energy) in 6 of them, by at most 0.8 eV. The larger ones among them had had about 50 to 65 starts on PET-MAD, where later ones have 112."], "first_starts_that_became_something_else_on_PET-MAD": {"Ta(NH2)I3* + H* + 2 I*": 24, "Ta(NH2)I4* + H* + I*": 15, "Ta(NH2)I3* + HI* + I*": 14, "Ta(NH2)I2* + H* + 3 I*": 12, "others": 38}, "formation_energy_eV": {"reaction": "Ta(solid) + 5 HI(g) + NH3(g) → Ta(NH2)(HI)I4* + 2.5 H2(g)", "rev-vdW-DF2": -6.46, "r²SCAN+rVV10": -7.36, "optB88-vdW": -6.96, "RPBE": -4.03, "range": "3.33 eV, 54% of their mean size (0.90 eV without RPBE)", "signs": "agree"}, "in_rev-vdW-DF2": {"bonded": "I to 2 Ta (×2); I to 1 Ta", "bonds_to_the_slab_Å": {"I4–Ta(s)": [2.86, 3.1], "I5–Ta(s)": [2.88], "I6–Ta(s)": [2.85, 3.27]}, "own_bonds_Å": {"Ta1–I2": 2.84, "I2–H3": 1.68, "Ta1–I4": 3.28, "Ta1–I5": 2.86, "Ta1–I6": 2.89, "Ta1–I7": 2.74, "Ta1–N8": 1.95}, "bader_charge_e": -0.89, "bader_charges_e": {"Ta1": 1.54, "I2": 0.08, "I4": -0.51, "I5": -0.48, "I6": -0.54, "I7": -0.5, "N8": -1.16}, "work_function_eV": {"clean": 4.28, "with_it": 4.06}, "d_band_centre_of_the_bonded_atoms_when_clean_eV": 0.88, "moment_of_the_cell_μB": 1.36, "largest_move_of_a_slab_atom_Å": 0.09, "wavenumbers_cm-1": "15 20 27 31 38 42 47 49 55 59 67 82 98 112 121 129 134 136 165 212 246 362 437 607 651 679 1504 1825 3357 3439", "poses_and_their_eV_above_it_on_the_structures_mesh": [["I to 2 Ta (×2); I to 1 Ta", 0.0], ["I to 2 Ta (×2); N to 1 Ta", 0.11], ["I to 2 Ta; I to 1 Ta", 0.54]], "structure_Å": "Ta1 0.00 0.00 3.22; I2 -1.62 2.31 3.60; H3 -2.66 1.81 4.81; I4 -2.73 -0.87 1.62; I5 1.21 -2.36 2.15; I6 1.66 1.85 1.74; I7 -1.40 -1.36 5.14; N8 1.38 0.37 4.55; H9 1.29 0.02 5.51; H10 2.27 0.87 4.44; Ta(s) -1.92 -1.79 -1.23; Ta(s) -3.23 0.95 -0.53; Ta(s) 2.19 -1.75 -0.49; Ta(s) -0.04 0.86 -0.87; Ta(s) 2.19 3.48 -0.54"}, "doubts": ["Some of these results are doubtful; see the notes after them."], "notes_on_the_results": {"doubts": ["In DFT 2 of its 6 starts didn't stay whole, and the lowest of those became Ta(NH2)(HI)I3* + I*, so this minimum may be a high and short-lived one, whose energy is no guide to how strongly the face binds it."]}, "run_times": ["a search for a fragment's poses with the learned potential PET-MAD (106 atoms): 1,756 s on 16 vCPUs (Intel Xeon).", "relaxations with a learned potential, and not DFT (106 atoms): 49 s on one shared H100.", "rev-vdW-DF2 relaxation of a slab, 7 runs (96 to 106 atoms): 72 to 4,811 s each on 16 vCPUs (AMD EPYC, Intel Xeon).", "rev-vdW-DF2 single point on a slab, with a search for lower electronic states, 2 runs (96 atoms): 88 to 674 s each on 16 vCPUs (AMD EPYC, Intel Xeon).", "r²SCAN+rVV10 single point on a slab, with a search for lower electronic states (96 atoms): 280 s on 16 vCPUs (AMD EPYC).", "optB88-vdW single point on a slab, with a search for lower electronic states (96 atoms): 127 s on 16 vCPUs (Intel Xeon).", "RPBE single point on a slab, with a search for lower electronic states (96 atoms): 103 s on 16 vCPUs (Intel Xeon).", "rev-vdW-DF2 single point on a slab, with a search for lower electronic states (106 atoms): 594 s on 32 vCPUs (Intel Xeon).", "rev-vdW-DF2 force constants of an adsorbate by finite differences in the DFT code, 2 runs (106 atoms): 1,506 to 2,636 s each on 16 vCPUs (AMD EPYC, Intel Xeon).", "r²SCAN+rVV10 single point on a slab, with a search for lower electronic states (106 atoms): 1,572 s on 32 vCPUs (AMD EPYC).", "optB88-vdW single point on a slab, with a search for lower electronic states (106 atoms): 1,561 s on 32 vCPUs (Intel Xeon).", "RPBE single point on a slab, with a search for lower electronic states (106 atoms): 551 s on 32 vCPUs (Intel Xeon)."]}